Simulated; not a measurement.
{"formula": "K3ReF8", "space_group": "P6_3mc", "property": "magnetic ordering temperature, exchange couplings and magnons", "method": {"name": "r²SCAN fit to collinear orders' energies, with a classical Monte Carlo", "program": "The DFT code and UppASD 6.0.2", "known_error": "On insulators in our tests, it came within a quarter of the measured ordering temperature for 8 of 17, and was mostly too high."}, "notes": ["These values belong to the calculated collinear order, which may well not be the real one, and another order would have others.", "The couplings are from the energies of collinear orders, with the relaxed crystal held. 10 runs were made, in cells of up to 48 atoms. The k-meshes have 18 to 36 points.", "The magnons are from linear spin-wave theory without anisotropy.", "The Curie–Weiss temperature is much rougher than an ordering temperature, and can have the wrong sign where couplings compete.", "A coupling's neighbours are the number of such pairs that an atom of its first site has, on average.", "With the same couplings, quantum spins S would have mean-field and Curie–Weiss temperatures (S + 1)/S times as large as these classical ones.", "The values leave out spin–orbit coupling.", "The remaining notes are on the crystal's structure and ground state.", "With spin–orbit coupling a gap in r²SCAN is usually too narrow, so it needn't be nearer the real one than the gap without.", "The magnetic orders were compared without spin–orbit coupling, which is strong on Re, and can change which is lowest.", "r²SCAN can choose the wrong magnetic order, or give one to a crystal that really has none."], "caution": "The crystal's structure or ground state is in some doubt; see the notes after the results.", "structure": {"cell": {"a": 7.921, "c": 6.797}, "sites": [["K", "6c", 0.1539, 0.8461, 0], ["Re", "2b", "1/3", "2/3", 0.4394], ["F", "2a", 0, 0, 0.2574], ["F", "2b", "1/3", "2/3", 0.1505], ["F", "6c", 0.2224, 0.7776, 0.6147], ["F", "6c", 0.4696, 0.5304, 0.3555]], "relaxed_in": "r²SCAN", "starting_structure": "a calculated one from the Alexandria database"}, "values": {"neel_temperature_K": 1.1, "mean_field_temperature_K": 1.6, "curie_weiss_temperature_K": -2.1, "model_keeps_the_order": true, "magnon_bandwidth_meV": 0.47, "fastest_magnon_speed_km_per_s": 0.24, "slowest_magnon_speed_km_per_s": 0.18, "mean_spins_with_what_they_induce_μB": {"Re": 2.0}, "chief_couplings": [{"pair": "Re–Re", "distance_Å": 5.7, "neighbours": 6, "spins": "opposed", "J_meV": -0.08}, {"pair": "Re–Re", "distance_Å": 6.8, "neighbours": 2, "spins": "parallel", "J_meV": 0.0}, {"pair": "Re–Re", "distance_Å": 7.92, "neighbours": 6, "spins": "parallel", "J_meV": -0.01}]}, "ground_state": {"method": "r²SCAN", "program": "dft", "energy_above_hull_meV_per_atom": 13, "magnetic_order": "antiferromagnetic", "kind_of_order_is_decided_in_this_method": false}, "notes_on_the_results": {"notes": ["They are fitted to E = −Σ J e·e over pairs of unit vectors, so a positive J favours parallel spins. There are 3 couplings, out to 7.9 Å, which take in those of longer bonds. The fit misses the energies by 0.00 meV per spin, where those energies span 0.48 meV per spin.", "All of one atom's couplings add up to: Re +0.41 meV. In such a sum each counts as positive where it favours this order. In the model, parallel spins lie 0.48 meV per spin above this order, with the structure held.", "In the model this order is stable against every small turn, so no spiral, canting or other order lies lower.", "The remaining notes are on the crystal's structure and ground state.", "The magnetic order is undecided, since the lowest states are too close to rank with confidence.", "The gap depends on the order: in r²SCAN and on the same k-points, another state, with a net moment of 2.0 μB per formula unit, has a gap that is 0.13 eV narrower.", "Without a U, the gap in r²SCAN of a compound with moments on an open d shell can be several times too narrow."]}, "run_times": {"this_property": ["r²SCAN single point, 2 runs (24 atoms, 36 k-points, spin-polarised): 39 to 41 s each on 4 vCPUs (Intel Xeon).", "r²SCAN single point, 8 runs (48 atoms, spin-polarised): from 22 s (18 k-points) to 96 s (3×3×3 k-mesh) on 16 vCPUs (Intel Xeon), summing to 4.8 min.", "UppASD, classical Heisenberg Monte Carlo temperature scan with the model's ground state and spin waves (2 spins and 14 couplings per cell, supercells of some thousands of spins): 17 s on 16 vCPUs (AMD EPYC).", "Together these used 87 vCPU-minutes."]}}